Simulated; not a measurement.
{"title": "Diffusion of Rh through Ru₂Al₃, by Al vacancies", "series": ["Guests in Ru₂Al₃, on the Al site", "Rh in intermetallic compounds, on a host atom's site"], "method": "Plane-wave PAW DFT in our DFT code, in a neutral periodic cell of the ideal crystal, of fixed size, at 0 K, with no zero-point energy or spin–orbit coupling. The learned potential PET-MAD-S 1.6 proposed starting structures, and gives none of the values. r²SCAN relaxed them with quicker settings: a 2×2×2 k-mesh, a smearing of 0.2 eV, coarser grids, larger cores for a host's late metals, and plane waves that fade out around 390 eV. r²SCAN's energies are single points at those structures, on a 5×5×5 mesh (interpolated from a coarser one) with that cutoff at 450 eV and a search for lower electronic and magnetic states, and are extrapolated from a smearing of 0.1 eV to none. PBEsol, RPBE and optB86b-vdW gave single points on the coarse mesh, with spin only where r²SCAN has moments and with those structures stretched to each one's own lattice, and take r²SCAN's correction for the mesh.", "search": "The potential found 26 forms and tried 88 paths between them. r²SCAN then made 27 relaxations, screened the saddles that could matter by single points, and made 11 climbing-image elastic bands, from bent starts. No saddle's vibrations were calculated. The search allows one vacancy, within 5.0 Å of the guest, and at most one host atom on a wrong site, so it leaves out clusters of vacancies. This is diffusion through the perfect lattice, while in a real film grain boundaries are often much faster.", "definitions": "The migration barrier is the highest saddle of the lowest path found on which the guest can travel without end, over the defect's lowest form. The pair has to travel as a whole, so the vacancy must also get round the guest, or leave it and come back. A binding energy is positive where the two attract. The activation energies are the highest saddle over the lone guest on its site, with and without the cost of making the vacancy, and hold at low temperature while few guests are paired. But where a vacancy costs less than the binding energy, most guests on these sites are paired in equilibrium, so the one with equilibrium vacancies counts from the pair, and equals the migration barrier. Clusters aren't allowed for. A guest that prefers another sort of site has to pay that difference too. A removed host atom goes to a reservoir at either of two limits. Each is where the host meets that pure element (hexagonal close-packed Ru; face-centred cubic Al) or, if that comes first, where the other element's vacancies cost nothing. Each method has its own limits, which are named as in r²SCAN. These are outer bounds, which ignore antisites, the host's other compounds and any that the guest would form. A relaxation volume is by how much the defect would swell the crystal at a fixed shape (which the bulk modulus also assumes), and directions are on the conventional cell's three axes.", "known_errors": "Against measurements, the main method's activation energies with equilibrium vacancies, taken at a pure element's chemical potential or midway between the two and not at these records' narrower limits, were 51% off on average (2.25 eV, and at worst 101% too high, for Mo in MoSi₂) for 10 cases in TiC, ZrC, NbC, NiAl, MoSi₂, TiSi₂, CoSi₂ and TiN, and 9 were too high. That misses our mark for the values. The other functionals erred alike. The cell's size and the search's limits explain a part. The rest, which wasn't tested, is probably that real samples are off stoichiometry, and diffuse by clusters of defects or along boundaries. So diffusion in a real film may be many decades faster. The barrier wasn't checked apart from the other terms. In tests, a final mesh 1.6 times as dense moved 9 barriers by 0.01 eV on average (0.4% of their size, and 0.03 eV at most), and 21 vacancies' formation energies by 0.03 eV on average (1.4% of their size, and 0.13 eV at most). Cells of twice the size moved 14 barriers by 0.09 eV on average (3.0% of their size, and 0.39 eV at most), and 12 vacancies' formation energies by 0.07 eV on average (2.3% of their size, and 0.29 eV at most). VASP in our DFT code's place moved 7 barriers by 0.01 eV on average (0.3% of their size, and 0.02 eV at most), and 4 vacancies' formation energies by 0.01 eV on average (0.3% of their size, and 0.02 eV at most). The search can miss a lower path or form. Of 53 routes that a test searched again, twice as hard and with other potentials, 4 ended with a saddle or a resting form over 0.1 eV lower, and 2 with one that much higher, by up to 23% of the barrier. Binding energies are less sure in proportion. The denser mesh moved 7 of them by 0.03 eV on average (9% of their size, and 0.06 eV at most), and the larger cells moved 10 by 0.04 eV (10%, and 0.14 eV at most).", "doubts": ["Some of these results are doubtful; see the notes after them."], "host": {"name": "Ru₂Al₃", "structure": "Os₂Al₃ type", "space_group": "I4/mmm (139)", "r²SCAN lattice constants, Å": [3.077, 3.077, 14.287], "r²SCAN bulk modulus, GPa": 194, "supercell": "125 sites, at least 13.01 Å from their images", "formation energy, eV per atom": {"r²SCAN": -0.77, "PBEsol": -0.67, "RPBE": -0.67, "optB86b-vdW": -0.67}, "r²SCAN mean Bader charges, e": {"Ru": -2.96, "Al": 1.98}, "r²SCAN chemical potentials, in eV from the pure elements'": {"Ru-rich": {"Ru": 0.0, "Al": -1.28}, "Al-rich": {"Ru": -1.91, "Al": 0.0}}}, "values": {"migration barrier, eV": {"r²SCAN": 1.54, "PBEsol": 1.41, "RPBE": 1.34, "optB86b-vdW": 1.34}, "vacancy's formation energy, eV": {"against pure Al": {"r²SCAN": 3.28, "PBEsol": 3.15, "RPBE": 2.89, "optB86b-vdW": 2.98}, "Ru-rich": {"r²SCAN": 2.0, "PBEsol": 2.03, "RPBE": 1.77, "optB86b-vdW": 1.87}, "Al-rich": {"r²SCAN": 3.28, "PBEsol": 3.15, "RPBE": 2.89, "optB86b-vdW": 2.98}}, "activation energy with equilibrium vacancies, eV": {"Ru-rich": {"PBEsol": 2.71, "RPBE": 2.41, "optB86b-vdW": 2.52}, "Al-rich": {"PBEsol": 3.83, "RPBE": 3.53, "optB86b-vdW": 3.63}}, "the path's highest hop that moves the guest": {"in which": "the guest moves 2.28 Å", "its top over the lowest pair, eV": {"r²SCAN": 1.44, "PBEsol": 1.28, "RPBE": 1.23, "optB86b-vdW": 1.28}}, "directions": "That barrier is for travel within the (0 0 1) plane or any equivalent. A vacancy that goes further than 5.0 Å from the guest wasn't tried, and might open more directions at that barrier.", "migration barrier in all three dimensions (an upper bound), eV": {"r²SCAN": 3.53, "PBEsol": 3.52, "RPBE": 3.29, "optB86b-vdW": 3.38}}, "rates": {"about": "Each is log₁₀ of a rate in s⁻¹, as ν exp(−E/kT) with that functional's energy. ν is 5.3 THz, the frequency in a sine-shaped well of the limiting hop's r²SCAN height, length and mass. That leaves out the entropy and the number of equivalent hops, which can add two or more decades, and an error of 0.1 eV is 0.75 decades at 400 °C.", "one pair's passages over the highest saddle": {"100 °C": {"r²SCAN": -8.1, "PBEsol": -6.3, "RPBE": -5.3, "optB86b-vdW": -5.4}, "400 °C": {"r²SCAN": 1.2, "PBEsol": 2.2, "RPBE": 2.7, "optB86b-vdW": 2.7}, "800 °C": {"r²SCAN": 5.5, "PBEsol": 6.1, "RPBE": 6.5, "optB86b-vdW": 6.4}}}, "the lowest form, in r²SCAN": {"form": "The guest is on a site of Ru, 0.14 Å from its centre. Empty or shared site: Al (2.6 Å from the guest). An atom of Ru (2.7 Å from the guest) stands on a site of Al.", "guest's nearest atoms' distances, Å": {"Al": [2.52, 2.54, 2.54, 2.6, 2.61, 2.61, 2.61], "Ru": [2.74, 2.92, 3.01, 3.01, 3.06, 3.06]}, "guest's Bader charge, e": -1.98, "guest's Bader volume, Å³": 21.8, "guest's moment, μB": 0.0, "relaxation volume, Å³": -7.3, "atoms around the guest (x y z from it, Å)": "Al -1.47 1.47 -1.42; Al 1.51 1.52 -1.37; Al -1.52 -1.51 -1.37; Al -1.54 1.54 1.41; Al 1.56 -1.56 1.38; Al 1.57 1.54 1.41; Al -1.54 -1.57 1.41; Ru 0.24 -0.24 -2.72; Ru 0.01 -0.01 2.92; Ru 3.01 -0.07 -0.18; Ru 0.07 -3.01 -0.18; Ru -3.05 0.00 -0.13; Ru 0.00 3.05 -0.13"}, "the highest saddle, in r²SCAN": {"on a hop in which": "an atom of Al moves 2.47 Å", "that atom's nearest atoms' distances, Å": {"Ru": [2.46, 2.47, 3.05, 3.08, 3.13], "Rh": [2.47], "Al": [2.57, 2.6, 2.6, 3.15]}, "guest's nearest atoms' distances, Å": {"Al": [2.47, 2.51, 2.58, 2.67, 2.79, 3.01, 3.02, 3.17], "Ru": [2.61, 2.65, 2.69, 2.69, 2.79]}, "guest's Bader charge, e": -1.58, "guest's Bader volume, Å³": 20.1, "guest's moment, μB": 0.0, "relaxation volume, Å³": -5.5, "atoms around the guest (x y z from it, Å)": "Al 2.31 -0.64 -0.58; Al -1.50 -1.38 -1.47; Al -1.44 1.60 -1.42; Ru -1.53 -1.42 1.57; Ru 1.61 1.56 1.41; Al 1.54 1.66 -1.43; Ru 1.58 -1.42 1.65; Ru -1.50 1.65 1.51; Al 0.12 -2.78 0.16; Ru 0.07 0.11 -2.79; Al 0.02 0.14 3.01; Al -3.01 0.12 0.23; Al 0.04 3.16 0.22"}, "path": {"about": "Energies here are r²SCAN's with the quicker settings, over form A, which is the lowest with the final ones. These hops can be repeated without end, and each round advances the guest by 3.08 Å along [1 0 0] on average.", "forms": {"A": {"energy, eV": 0.0, "form": "The guest is on a site of Ru, 0.14 Å from its centre. Empty or shared site: Al (2.6 Å from the guest). An atom of Ru (2.7 Å from the guest) stands on a site of Al."}, "B": {"energy, eV": 0.07, "form": "The guest is on a site of Ru, 0.19 Å from its centre. Empty or shared site: Al (3.1 Å from the guest). An atom of Ru (2.6 Å from the guest) stands on a site of Al."}, "C": {"energy, eV": 0.08, "form": "The guest is on a site of Ru, 0.06 Å from its centre. Empty or shared site: Al (2.5 Å from the guest). An atom of Ru (2.6 Å from the guest) stands on a site of Al."}, "D": {"energy, eV": 0.09, "form": "The guest is on a site of Al, 0.36 Å from its centre. Empty or shared site: Ru (2.3 Å from the guest). An atom of Ru (2.7 Å from the guest) stands on a site of Al."}, "E": {"energy, eV": 0.54, "form": "The guest is on a site of Al, 0.18 Å from its centre. Empty site: Al (3.1 Å from the guest)."}, "F": {"energy, eV": 0.57, "form": "The guest is on a site of Al, 0.63 Å from its centre. Empty site: Al (2.1 Å from the guest)."}}, "hops": [{"from": "A", "to": "B", "in which": "an atom of Ru moves 1.85 Å", "top, eV": 0.4}, {"from": "B", "to": "C", "in which": "an atom of Al moves 2.41 Å", "top, eV": 0.96}, {"from": "C", "to": "D", "in which": "the guest moves 2.28 Å", "top, eV": 1.35}, {"from": "D", "to": "E", "in which": "an atom of Ru moves 2.23 Å", "top, eV": 1.39}, {"from": "E", "to": "F", "in which": "an atom of Al moves 2.47 Å", "top, eV": 1.5}, {"from": "F", "to": "E", "in which": "an atom of Al moves 2.47 Å", "top, eV": 1.5}, {"from": "E", "to": "D", "in which": "an atom of Ru moves 2.23 Å", "top, eV": 1.39}, {"from": "D", "to": "C", "in which": "the guest moves 2.28 Å", "top, eV": 1.35}, {"from": "C", "to": "B", "in which": "an atom of Al moves 2.41 Å", "top, eV": 0.96}, {"from": "B", "to": "A", "in which": "an atom of Ru moves 1.85 Å", "top, eV": 0.4}]}, "notes_on_the_results": {"doubts": ["A host atom's hop limits the path, and atoms can take wrong sites well under its top. Cycles with two host atoms on wrong sites weren't tried, so the barrier is an upper bound.", "The host's atoms are arranged otherwise in the lowest pair than round the lone vacancy. The other methods take r²SCAN's choice for each, which may itself make their binding energies differ."]}, "run_times": ["r²SCAN relaxation of the perfect supercell, in our DFT code (125 atoms): 48 s on 16 vCPUs (AMD EPYC).", "r²SCAN single points at the full cutoff, on the fine mesh with a search for lower electronic states, and on the coarse mesh, in our DFT code, 10 runs (124 to 125 atoms): 29 to 55 s each on one H100.", "single points in PBEsol, RPBE, optB86b-vdW, in our DFT code, 4 runs (124 to 125 atoms): 12 to 63 s each on one H100.", "relaxations of a reference crystal or molecule in each functional, in our DFT code, 8 runs (1 to 5 atoms): 5 to 53 s each on 8 vCPUs (AMD EPYC).", "a search for forms and paths with the learned potential PET-MAD-S 1.6, which only proposes structures (124 atoms): 1,642 s on 8 vCPUs (AMD EPYC).", "a stretch of the search for the lowest path, which is many r²SCAN relaxations and elastic bands, in our DFT code (124 atoms): 547 s on one H100.", "a search for single sites' forms with the learned potential PET-MAD-S 1.6, which only proposes structures, 2 runs (124 to 125 atoms): 249 to 643 s each on 4 vCPUs (AMD EPYC).", "r²SCAN relaxations of one site, in our DFT code, 2 runs (124 to 125 atoms): 258 to 328 s each on 8 vCPUs (AMD EPYC, AMD EPYC 9755)."]}